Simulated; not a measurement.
{"formula": "CrSnMoO6", "space_group": "P4_2nm", "property": "piezoelectric response", "method": {"name": "r²SCAN+U (U = 1 eV on Cr and 2.7 eV on Mo), from the Berry phases and stresses of strained cells, the Born charges and the vibrations at Γ, at 0 K, with those charges from Berry phases, and with the electronic permittivity in HSE06, in its magnetic order", "program": "dft", "known_error": "In our tests of r²SCAN on three crystals like wurtzite, d₃₃ was 2 to 20% from the measured one, and a soft crystal's coefficients, or those whose electrons' and atoms' parts largely cancel, can be much further off; none of those tests was on a magnet."}, "notes": ["Perturbation theory here doesn't take r²SCAN with spin, so the electronic permittivity, on which k² and g rest in part, is HSE06's. In our tests HSE06's electronic permittivity was 5% below the measured one in MnO, and 7 to 25% below PBEsol+U's in four oxides.", "The coefficients are the independent ones of one domain, in Voigt's notation, with x along a and y in the plane of a and b. e is for a held strain, and d for a free crystal. Both change sign in the inverted crystal.", "The values leave out spin–orbit coupling.", "The remaining notes are on the crystal's structure and ground state.", "The gap in r²SCAN+U may be too narrow, but a U on Mo or W can also open a gap in a crystal that is really a metal.", "r²SCAN+U can choose the wrong magnetic order, or give one to a crystal that really has none."], "caution": "Some of these results are doubtful; see the notes after them.", "structure": {"cell": {"a": 4.62, "c": 9.352}, "sites": [["Cr", "2a", 0, 0, 0], ["Sn", "2a", 0, 0, 0.3334], ["Mo", "2a", 0, 0, 0.6665], ["O", "4c", 0.1878, 0.1878, 0.8334], ["O", "4c", 0.1976, 0.1976, 0.5047], ["O", "4c", 0.2024, 0.2024, 0.1626]], "relaxed_in": "r²SCAN+U (U = 1 eV on Cr and 2.7 eV on Mo)", "starting_structure": "a calculated one from the Alexandria database"}, "values": {"largest_longitudinal_e_C_per_m2": 0.22, "largest_longitudinal_d_pC_per_N": 0.7, "largest_shear_d_pC_per_N": 1.7, "size_of_hydrostatic_d_pC_per_N": 0.0, "largest_longitudinal_g_mV_m_per_N": 5.3, "largest_thickness_coupling_k2_percent": 0.1, "largest_shear_thickness_coupling_k2_percent": 0.2, "largest_clamped_film_e31f_C_per_m2": 0.29, "largest_harvesting_figure_GPa": 0.48, "e_C_per_m2": {"e15": 0.2, "e31": 0.05, "e33": -0.22}, "d_pC_per_N": {"d15": 1.7, "d31": 0.4, "d33": -0.7}, "elastic_constants_GPa": {"C11": 293, "C12": 197, "C13": 163, "C33": 454, "C44": 118, "C66": 217}}, "ground_state": {"method": "r²SCAN+U", "program": "dft", "energy_above_hull_meV_per_atom": 15, "magnetic_order": "ferromagnetic"}, "notes_on_the_results": {"notes": ["The longitudinal e is largest in size along c, at −0.22 C/m². Of that, −0.10 comes from the electrons with the atoms held, and −0.12 from the atoms' shifts, to which the vibration at 437 cm⁻¹ (68% O and 23% Cr, by kinetic energy) gives −0.28.", "A plate's most nearly longitudinal thickness vibration has a coupling k² of up to 0.1%, with the plate's normal along c. Along it, the static permittivity with the cell held is 16.0, and the stiffness against stretching is 454 GPa. A shear thickness vibration's k² is up to 0.2%, with the normal along any direction normal to c. Its motion is along (x, y, z) = (0.00, 0.00, 1.00) if the normal lies along x, with an e of 0.20 C/m² in size and a stiffness at zero field of 118 GPa. The static permittivity along that normal is 20.7.", "In a film that its substrate holds in the plane, the transverse coefficient e₃₁,f, which is the charge on its faces for a stretch in the plane, is up to 0.29 C/m² in size, with the film's normal along (x, y, z) = (0.87, 0.00, 0.50). With that normal, e₃₁,f is −0.29 C/m² for a stretch along (x, y, z) = (−0.50, 0.00, 0.87), against −0.05 for one across that. Of the −0.29, −0.16 comes from the electrons with the atoms held, and −0.13 from the atoms' shifts, to which the vibration at 527 cm⁻¹ (96% O, by kinetic energy) gives −0.25. The harvesting figure e₃₁,f²/ε is up to 0.48 GPa, with the normal along (x, y, z) = (0.60, 0.60, 0.53), where the film's relative permittivity is 19.4.", "In size, the largest longitudinal d is 0.7 pC/N, along c. The largest voltage coefficient g of a plate with electrodes on its faces, which is d over the free crystal's permittivity, both along its normal, is 5.3 mV m/N, along c. The largest shear coefficient of any cut is 1.7 pC/N in size, with the field along any direction normal to c, and the shear in a plane that contains the field. The hydrostatic coefficient, which is the polarisation that an equal pressure on all sides gives, is 0.0 pC/N in size. For a field along the polar axis, in whichever sense gives the larger result, the least of the three principal strain coefficients is −0.4 pC/N. That is no further from zero than its error of 0.8 pC/N, so its sign isn't settled.", "For comparison, the crystal was relaxed again and calculated wholly in PBEsol, with a U of 2.8 eV on Cr and 4.38 eV on Mo. Its volume there is 0.2% smaller. Its gap on the k-mesh is then 1.34 eV. That gives a largest longitudinal e of 0.17 C/m² and d of 0.7 pC/N. That relaxation, and any run in PBEsol with phonons or Berry phases, count in this record's times, but not in its values.", "The remaining notes are on the crystal's structure and ground state.", "The gap depends on the magnetic order: on the k-points of the final runs in r²SCAN+U, an order with opposed spins at +1.6 meV per Cr or Mo atom has a gap about 0.4 eV wider than the given order's."]}, "run_times": {"this_property": ["r²SCAN+U finite-difference Γ-point phonons with their ground state (18 atoms, 128 k-points, spin-polarised): 4.1 min on 16 vCPUs (AMD EPYC).", "r²SCAN+U single point with Berry-phase polarisation, 26 runs (18 atoms, spin-polarised): from 19 s to 59 s (both of those: 256 k-points) on 16 vCPUs (AMD EPYC), summing to 15 min.", "r²SCAN+U single point with Berry-phase polarisation (18 atoms, 196 k-points, spin-polarised): 45 s on 4 vCPUs (AMD EPYC).", "HSE06 single point (18 atoms, 75 k-points, spin-polarised): 2.6 min on 16 vCPUs (AMD EPYC).", "HSE06 DFPT permittivity and Born charges with their ground state (18 atoms, 75 k-points, further k-points of its own for the field's response, spin-polarised): 5.8 min on 32 vCPUs (AMD EPYC).", "PBEsol+U single point, 5 runs (18 atoms, spin-polarised): from 12 s (32 k-points, light settings) to 28 s (192 k-points) on 4 vCPUs (AMD EPYC), summing to 83 s.", "PBEsol+U search for the lowest filling of the orbitals, 2 runs (18 atoms, 16 k-points, spin-polarised, light settings): 9 to 66 s each on 4 vCPUs (AMD EPYC).", "PBEsol+U relaxation (18 atoms, 75 k-points, spin-polarised, 5 steps): 26 s on 4 vCPUs (AMD EPYC).", "PBEsol+U single point with band energies (18 atoms, 192 k-points, bands at 60 k-points, spin-polarised): 22 s on 16 vCPUs (AMD EPYC).", "PBEsol+U single point with band energies (18 atoms, 192 k-points, bands at 18 k-points, spin-polarised): 32 s on 4 vCPUs (AMD EPYC).", "PBEsol+U DFPT Γ-point phonons, permittivity and Born charges with their ground state (18 atoms, 128 k-points, further k-points of its own for the field's response, spin-polarised): 2.0 min on 16 vCPUs (AMD EPYC).", "PBEsol+U single point with Berry-phase polarisation, 3 runs (18 atoms, 196 k-points, spin-polarised): 31 to 51 s each on 4 vCPUs (AMD EPYC), summing to 2.1 min.", "PBEsol+U single point with Berry-phase polarisation, 2 runs (18 atoms, 196 k-points, spin-polarised): 19 to 22 s each on 16 vCPUs (AMD EPYC).", "Together these used 10 vCPU-hours."]}}